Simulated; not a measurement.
{"material": "amorphous Zn₆₂Ge₃₀In₈ oxide", "nominal_atomic_percent": {"Ge": 12.82, "In": 3.42, "O": 57.26, "Zn": 26.5}, "how_its_cells_were_made": "The learned potential PET-MAD-S 1.6 cooled 6 melts of about 101 atoms (starting temperature 3300 to 3400 K) at 72 to 75 K/ps, with its pressure corrected to DFT's, to 45% of their starting temperature, and then to 300 K in a few ps. VASP, in r²SCAN+rVV10 without spin, then relaxed each glass's atoms and volume at 0 K. Springs kept the hot anions from pairing. So fast a quench leaves more disorder than a real glass has, and the composition may really crystallise or unmix.", "cell": "Number 3 of 6. One cell's values scatter about the glass's.", "atoms_in_the_cell": {"Ge": 13, "In": 2, "O": 56, "Zn": 27}, "structure": {"method": "A learned potential's quench, last relaxed in r²SCAN+rVV10 by our DFT code.", "cubic_cell_side_angstrom": 10.66, "positions_angstrom": {"Ge": [[6.34, 4.98, 3.72], [0.95, 9.43, 7.07], [8.12, 6.8, 9.15], [1.63, 0.26, 2.74], [5.47, 1.96, 2.91], [0.16, 7.75, 9.61], [3.32, 7.02, 9.09], [4.88, 9.88, 9.34], [5.95, 10.12, 6.46], [9.93, 6.97, 5.67], [10.6, 5.33, 2.87], [1.53, 3.54, 6.75], [8.13, 2.44, 9.73]], "In": [[3.33, 1.14, 5.15], [5.57, 7.0, 0.83]], "O": [[9.47, 6.03, 1.74], [7.45, 5.68, 4.83], [6.46, 9.95, 10.02], [3.48, 6.77, 1.44], [3.23, 7.83, 4.38], [5.09, 0.98, 6.35], [10.42, 10.64, 6.86], [1.13, 1.17, 9.28], [0.53, 9.72, 3.49], [1.2, 8.89, 8.7], [3.45, 3.48, 0.26], [5.64, 1.41, 1.28], [6.67, 3.23, 3.42], [0.71, 7.99, 6.09], [4.03, 2.58, 3.67], [5.03, 9.25, 7.71], [7.57, 2.77, 6.3], [4.1, 0.76, 9.39], [2.26, 10.32, 1.18], [7.51, 5.12, 9.65], [10.61, 2.87, 6.34], [3.21, 10.46, 3.63], [9.77, 5.68, 6.77], [6.97, 6.83, 7.78], [1.56, 4.11, 8.38], [2.21, 4.48, 5.43], [7.49, 7.47, 0.05], [9.07, 0.85, 4.35], [5.68, 8.79, 5.31], [1.73, 5.14, 2.65], [0.06, 6.61, 4.11], [1.77, 6.65, 9.86], [9.27, 3.26, 8.61], [2.6, 2.13, 6.78], [1.53, 1.75, 3.84], [10.61, 8.67, 0.42], [6.09, 0.59, 3.82], [5.16, 8.87, 1.77], [4.91, 4.16, 7.37], [4.67, 6.12, 9.76], [9.17, 8.32, 8.69], [6.46, 5.53, 2.04], [2.56, 10.02, 6.63], [4.71, 5.33, 4.31], [8.4, 3.01, 0.71], [8.93, 0.86, 9.55], [9.85, 6.24, 9.6], [6.46, 2.44, 9.21], [8.7, 8.17, 5.42], [0.69, 3.93, 0.39], [8.11, 9.44, 2.09], [10.06, 3.72, 3.26], [0.12, 0.94, 1.71], [3.37, 6.83, 7.35], [3.74, 8.62, 9.88], [7.57, 10.36, 6.99]], "Zn": [[2.67, 0.79, 8.15], [7.01, 7.24, 5.89], [8.99, 10.07, 5.64], [2.37, 3.57, 3.6], [8.95, 7.93, 1.34], [0.61, 10.54, 0.03], [5.92, 5.2, 8.53], [3.93, 5.17, 6.15], [10.58, 4.52, 9.36], [1.42, 8.22, 4.15], [6.57, 10.25, 1.34], [4.81, 9.3, 3.6], [10.21, 2.77, 1.44], [8.84, 4.04, 6.69], [9.46, 10.49, 2.73], [2.43, 5.13, 0.66], [8.09, 9.91, 8.91], [7.44, 1.78, 4.74], [1.95, 2.76, 10.03], [5.94, 2.58, 7.27], [10.23, 1.54, 8.07], [8.0, 4.93, 0.9], [10.41, 2.21, 4.54], [3.7, 8.33, 6.21], [4.89, 2.39, 10.4], [3.39, 6.28, 3.28], [3.2, 8.69, 1.21]]}}, "density": {"method": "The volume that VASP's r²SCAN+rVV10 gave after the learned potential's quench.", "known_error": "It was 4% from the measured density (root mean square) in 45 oxide glasses and dense films.", "g_per_cm3": 5.26}, "thermal_conductivity": {"method": "Calculated by the harmonic theory of Allen and Feldman, in r²SCAN+rVV10 without spin, by our plane-wave PAW DFT code. That relaxed the cell's atoms again at its volume, to 0.003 eV/Å, and found its force constants by perturbation theory, at 500 eV and Γ. They were interpolated to 4×4×4 wavevectors, with the long-ranged forces of the Born charges. A mode's diffusivity sums its couplings to the others by the heat flux, and we gave that sum's delta function a Gaussian's standard deviation of 0.98 meV, which is four spacings of the lower half of the modes. The modes have Bose–Einstein statistics, and the structure is frozen at every temperature. Anharmonicity, the long free paths of sound waves, any electrons' heat and a film's interfaces are left out.", "known_error": "It usually reads low, and it failed its check on films. For about 55 bulk oxide glasses at room temperature, it gave a median 0.8 of the measured value, and 0.65 to 1.1 for eight in ten. About a quarter of those were measured as diffusivities, which we multiplied by our own heat capacities. For 19 oxide and nitride films the median was 0.8 too, but that range was 0.5 to 1.6, and it predicted the changes between one laboratory's films no better than assuming none. In–Zn and In–Ga–Zn oxides read 0.45 to 0.75, and no oxide of Hf or Zr could be checked. Other temperatures are nearly unchecked, and the cold values can be much lower still, as Si₃N₄'s was at 100 K.", "at_300_k_w_per_m_k": 0.676, "along_x_y_and_z_at_300_k_w_per_m_k": [0.677, 0.676, 0.674], "by_temperature_w_per_m_k": {"100 K": 0.428, "150 K": 0.535, "200 K": 0.601, "250 K": 0.645, "300 K": 0.676, "400 K": 0.713, "500 K": 0.734, "600 K": 0.747}}, "dielectric_response": {"method": "Perturbation theory in r²SCAN+rVV10 by our DFT code, on a shifted 2×2×2 mesh, with the ions' part from the harmonic modes at Γ. One soft mode can dominate that part in a cell.", "known_error": "These weren't themselves checked against measurements. In 356 oxide cells both constants were a median 2% above those of a method in VASP, whose static constant erred by about 25% against measured oxides. That one was 1.6 to 1.8 times too high for five of nine films with much La or Zr, and only 0.4 to 0.6 of the four highest measured constants, those of Nb₂O₅, SrTa₂O₆, LaLuO₃ and a bismuth borate.", "electronic_dielectric_constant": 3.74, "static_dielectric_constant": 12.0, "mean_born_charges_e": {"Ge": 3.35, "In": 3.2, "O": -1.92, "Zn": 2.14}}, "run_times": ["r²SCAN+rVV10 relaxation, perturbation theory with a field and Allen–Feldman sums in our DFT code (98 atoms): 535 s on 16 vCPUs (AMD EPYC)."]}